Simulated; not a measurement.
{"formula": "V3CrMn4", "space_group": "P4/mmm", "property": "electric field gradients and quadrupole couplings", "method": {"name": "r²SCAN", "program": "dft", "known_error": "In our tests on 74 crystals, none a known magnet or with a U, 83 quadrupole couplings lay typically 10% from the measured ones, but small ones can be far off, and in four salts with nearly degenerate d orbitals Fe's Mössbauer splittings were mostly 1.6 to 3 times too large."}, "notes": ["The gradients are for atoms at rest. Vzz is the tensor's principal value of largest size. A coupling is the size of eQVzz/h, for the isotope's tabulated quadrupole moment Q (Stone, IAEA, INDC(NDS)-0833, 2021). A site's number counts its element's sites in the structure's order.", "The gradients are those of the magnetic state, whose order, uneven filling of the orbitals or slight distortion can give a site a gradient or an asymmetry that the structure's symmetry forbids. Where it makes a site's atoms differ, the largest is given. An NQR line leaves out the hyperfine field of that order, which would split it.", "The remaining notes are on the crystal's structure and ground state.", "r²SCAN can give a metal moments that are too large, or that the real one lacks, and can choose the wrong order.", "r²SCAN's large moments on V or Mn made several metals' volumes over 5% too large in our tests."], "caution": "Some of these results are doubtful; see the notes after them.", "values": {"sites": {"V1": {"Vzz_1e21_V_per_m2": -0.05, "asymmetry": 0.0, "Vzz_axis": "along c", "isotope": "51V", "quadrupole_coupling_size_MHz": 0.062, "highest_NQR_line_MHz": 0.013}, "V2": {"Vzz_1e21_V_per_m2": 0.64, "asymmetry": 0.0, "Vzz_axis": "along c", "isotope": "51V", "quadrupole_coupling_size_MHz": 0.81, "highest_NQR_line_MHz": 0.174}, "Cr": {"Vzz_1e21_V_per_m2": -1.8, "asymmetry": 0.0, "isotope": "53Cr", "quadrupole_coupling_size_MHz": 6.53, "highest_NQR_line_MHz": 3.26}, "Mn1": {"Vzz_1e21_V_per_m2": -0.31, "asymmetry": 0.0, "isotope": "55Mn", "quadrupole_coupling_size_MHz": 2.48, "highest_NQR_line_MHz": 0.743}, "Mn2": {"Vzz_1e21_V_per_m2": 0.4, "asymmetry": 0.0, "isotope": "55Mn", "quadrupole_coupling_size_MHz": 3.17, "highest_NQR_line_MHz": 0.951}}}, "structure": {"cell": {"a": 3.001, "c": 12.053}, "sites": [["V", "1a", 0, 0, 0], ["V", "2g", 0, 0, 0.2496], ["Cr", "1b", 0, 0, 0.5], ["Mn", "2h", 0.5, 0.5, 0.1239], ["Mn", "2h", 0.5, 0.5, 0.3713]], "relaxed_in": "r²SCAN", "starting_structure": "a calculated one from the Alexandria database"}, "ground_state": {"method": "r²SCAN", "program": "dft", "energy_above_hull_meV_per_atom": 0, "magnetic_order": "ferrimagnetic"}, "notes_on_the_results": {"notes": ["At V1, a coarser mesh of k-points changes the gradient by 13%.", "By Löwdin's projections, V1's d orbitals hold 3.94 electrons, and dxy + dx²−y² − (dxz + dyz)/2 − dz² is −0.01, with z along the axis of Vzz; V2's d orbitals hold 3.96 electrons, and dxy + dx²−y² − (dxz + dyz)/2 − dz² is −0.01, with z along the axis of Vzz. These counts move charge from anions to cations, so they compare only between sites with like neighbours, and to about 0.03 electron. A positive imbalance makes Vzz more positive, but uneven p orbitals, which aren't counted, often outweigh it.", "At Cr, Mn1 and Mn2, a coarser mesh of k-points may change the gradient by up to a quarter, or by 0.04 × 10²¹ V/m² where it is small."]}, "run_times": {"this_property": ["r²SCAN single point with electric field gradients, 2 runs (8 atoms, spin-polarised): 42 s (1,734 k-points) and 67 s (3,610 k-points) on 16 vCPUs (AMD EPYC).", "r²SCAN single point (8 atoms, 768 k-points, spin-polarised): 72 s on 4 vCPUs (AMD EPYC).", "Together these used 34 vCPU-minutes."]}}